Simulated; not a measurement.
{"formula": "LaCuO2", "space_group": "R-3m", "property": "point defect", "of": {"defect": "interstitial La"}, "method": {"name": "r²SCAN supercell at one k-point, searched from several starting structures in PBEsol, corrected for its size, and set against HSE06's band edges", "program": "VASP 6.6.1, with our DFT code for the band edges and the permittivity, and pydefect 0.10.1 for the correction", "known_error": "This sort of defect wasn't checked systematically, but donors' levels deeper than 0.1 eV were 0.4 eV from measured ones on average, and anion vacancies' 0.6 eV; formation energies were 0.5 eV off for Schottky and Frenkel pairs, nearly all in halides, and a like calculation of neutral oxygen vacancies was 0.8 eV off."}, "notes": ["Charges from +4 to +1 were calculated, in a supercell of 48 atoms whose images lie 9.8 Å apart. There, at one mean-value k-point, away from Γ, VASP relaxed seven defect structures with PBEsol, and then, with r²SCAN, the best at each charge that the defect held. A relaxation stops, often at its first step in the second functional, once it is predicted to gain under 4 meV more in the first or 8 meV in the second, and that gain is counted. One that runs out of steps may have up to 50 meV left. The size correction (after Kumagai and Oba) uses a static permittivity of 8.3 to 14.2 by axis.", "Each charge's spin was chosen in PBEsol, at a k-point that splits degenerate levels, so a higher one may be the true one. Only its likeliest places were calculated, so a lower one may have been missed. Only the nearest neighbours are listed, so longer bonds may be left out.", "The remaining notes are on the crystal's structure and ground state.", "r²SCAN binds monovalent Cu in oxides too weakly against divalent Cu and the metal, by about 0.1 eV for each Cu atom in our test against measurement. So it makes Cu₂O unstable against CuO and Cu, though the real one is stable.", "r²SCAN puts Cu's and Ag's filled d levels too high, so such a compound's gap is typically 0.8 to 1.5 eV too narrow, and can close."], "caution": "Some of these results are doubtful; see the notes after them.", "values": {"stable_charges": null, "transition_levels": null, "formation_energy_with_fermi_level_at_valence_band_top_eV": null, "formation_energy_with_fermi_level_in_mid_gap_eV": null}, "structure": {"cell": {"a": 3.853, "c": 16.889}, "sites": [["La", "3a", 0, 0, 0], ["Cu", "3b", 0, 0, 0.5], ["O", "6c", 0, 0, 0.3937]], "relaxed_in": "r²SCAN", "starting_structure": "a measured one from the Crystallography Open Database"}, "ground_state": {"method": "r²SCAN", "program": "our DFT code", "energy_above_hull_meV_per_atom": 19, "magnetic_order": "none"}, "notes_on_the_results": {"notes": ["The band edges are HSE06's, by our DFT code, 3.9 eV apart. Aligned by the mean electrostatic potential, HSE06's valence-band top lies 0.89 eV below r²SCAN's, and its conduction-band bottom 0.22 eV above r²SCAN's, whose gap is 2.75 eV with the supercell's settings. Unless it is said below, a deep level stays put while those edges move, so its depth changes by that edge's shift.", "The defect's levels aren't settled, since at a charge of +1 the whole cell rearranged. Started from the same rearrangement, the perfect supercell gains nothing that matters in PBEsol, so the rearrangement is the defect's own, and reaches too far for this cell.", "The study goes on without counting those runs of the defect, so none of the numbers below is settled. That leaves no calculated state at a charge of +1, though one there may be stable. It may lie far lower, so any formation energy below may be far too high, and any charge beyond those that were calculated is a guess. As the Fermi level rises through the gap, the defect's charge goes from +3 to +2, then +1, then 0. (+3/+2) lies 2.00 eV above the valence-band top and 1.87 eV below the conduction-band bottom. (+2/+1) isn't settled: at a charge of +1, a state that holds its electron may be missing. (+1/0) isn't settled: at a charge of +1, a state that holds its electron may be missing. It isn't known whether the defect can turn negative.", "At a charge of +3, it has 6 O at 2.55 to 2.74 Å and 3 Cu at 2.84 Å. At a charge of +2, with one unpaired electron and 58% of the atoms' spin on three Cu, it has 4 O at 2.29 to 2.68 Å, and one Cu atom has moved 1.0 Å away from it.", "Formation energy, not settled: 5.63 eV with the Fermi level in mid-gap (−0.17 eV at the valence-band top and 9.24 eV or less at the conduction-band bottom), under the conditions of growth that favour the defect most, with a chemical potential, counted from the element at 0 K, of −6.78 eV for La, in equilibrium with elemental Cu and solid La₄CuO₇ from Alexandria. Under the conditions that favour it least, it costs 0.20 eV more. Where the energy is below zero, the defect would form until it had moved the Fermi level. These energies put the crystal 19 meV per atom above its competing phases of other formulas, which is within the functional's error, so it is taken as level with them, which narrows the chemical potentials' range or fixes them.", "At a charge of +2 the defect can capture a hole from the valence-band top, which frees 2.00 eV. Its luminescence isn't settled, since its levels aren't, so these numbers are only for information. The atoms then move, by 7.4 amu^½ Å in mass-weighted distance, and give 0.55 eV to phonons, so the emission peaks at 1.44 eV. Of that relaxation, 0.22 eV is the correction for the cell's size, mostly for the ions' polarisation beyond it. The motion and its forces are only those within the cell. By the forces that set off that motion, the phonons' mean energy is 51 meV, and so the Huang–Rhys factor is 11. That makes the band 0.40 eV wide at half its height in the cold, and 0.46 eV at 300 K. The two states' parabolas cross 0.94 eV up, which is the classical barrier to capture without light. Any error in HSE06's gap passes into these energies.", "At a charge of +1 at least one starting structure didn't settle, or rearranged the whole cell, and is left out. Where La has a partly filled d or f shell, its levels are less sure, since r²SCAN misplaces such a shell. Much of the conduction-band bottom lies on La, whose 4f levels r²SCAN misplaces, so the defect's levels are less sure than usual.", "These further numbers aren't settled. A state at a charge of +1 isn't counted, since the whole cell rearranged. If it is counted, then by r²SCAN's own states, at +3, +2 and +1, (+2/+1) lies 1.67 eV below the conduction-band bottom."]}, "run_times": {"this_property": ["Our DFT code, r²SCAN single point (4 atoms, 196 k-points): 6 s on 4 vCPUs (AMD EPYC).", "Our DFT code, HSE06 single point with band energies (4 atoms, 196 k-points, bands at 1 k-point): 17 s on 16 vCPUs (AMD EPYC).", "Our DFT code, r²SCAN single point with band energies (4 atoms, 256 k-points, bands at 4 k-points): 6 s on 4 vCPUs (AMD EPYC).", "Our DFT code, r²SCAN DFPT Γ-point phonons, permittivity and Born charges with their ground state (4 atoms, 196 k-points, further k-points of its own for the field's response): 22 s on 4 vCPUs (AMD EPYC).", "pydefect, finite-size charge corrections, 12 runs: 2 to 3 s each on 4 vCPUs (AMD EPYC), summing to 27 s.", "Its runs, timed or not, include those on the perfect crystal, and any on an element, but not those behind its hull of competing phases."]}}